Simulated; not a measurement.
{"formula": "Sr2LaSbO6", "space_group": "P2_1/c", "property": "Seebeck coefficient against doping and temperature", "of": {"carriers": "electrons"}, "method": {"name": "Boltzmann equation at a constant relaxation time, on r²SCAN's bands with spin–orbit coupling", "program": "The DFT code and BoltzTraP2 26.3.1", "known_error": "In our only tests with gaps over 1 eV in r²SCAN, on three oxides and TiCoSb, whose gaps reach 2.2 eV, it fell short of all 14 measured coefficients, typically by a third. Our checks add no k-points between the lines that a note describes, so a value can occasionally be off by several times what they show, above all where many bands cross near an edge, as in a supercell."}, "notes": ["Each mass is that of one parabolic band with as many electrons and the same conductivity or Seebeck coefficient.", "The values without an axis are for grains of all orientations side by side. In so low a symmetry the axes are the conductivity's principal ones, which are found anew at each doping and temperature.", "While one sign of carrier conducts, the coefficient depends on how the relaxation time changes with energy, and not on its length. The second set of values has scattering in proportion to the density of states, which in doped crystals missed measurements by more, nearly always falling short, and sometimes had the wrong sign.", "Doping only moves the Fermi level in the static crystal's bands, which is crude at 10²¹ per cm³. Phonon drag and polarons are left out, and whether the crystal can be so doped or so heated isn't calculated.", "The remaining notes are on the crystal's structure and ground state.", "The gap in r²SCAN is typically 20 to 30% too narrow, by our tests."], "caution": "The crystal's structure or ground state is in some doubt; see the notes after the results.", "structure": {"cell": {"a": 5.907, "b": 6.055, "c": 10.266, "beta": 124.69}, "sites": [["Sr", "4e", 0.2618, 0.0444, 0.7492], ["La", "2a", 0, 0, 0], ["Sb", "2d", 0.5, 0, 0.5], ["O", "4e", 0.1792, 0.0369, 0.2742], ["O", "4e", 0.2745, 0.6859, 0.0463], ["O", "4e", 0.3758, 0.229, 0.0557]], "relaxed_in": "r²SCAN", "starting_structure": "a calculated one from the Materials Project"}, "values": {"net_doping_per_cm3": [1e+18, 1e+19, 1e+20, 1e+21], "seebeck_coefficient_microvolt_per_K": {"300 K": [-458, -266, -122, -54], "600 K": [-596, -400, -225, -99], "900 K": [-677, -480, -290, -131]}, "seebeck_coefficient_with_scattering_by_density_of_states_microvolt_per_K": {"300 K": [-396, -204, -50, -14], "600 K": [-492, -295, -117, -29], "900 K": [-562, -364, -178, -50]}, "seebeck_coefficient_by_axis_microvolt_per_K": {"best conducting": {"300 K": [-458, -266, -120, -55], "600 K": [-593, -397, -222, -98], "900 K": [-674, -477, -288, -128]}, "second": {"300 K": [-458, -266, -123, -54], "600 K": [-596, -401, -225, -99], "900 K": [-678, -481, -292, -132]}, "third": {"300 K": [-459, -267, -124, -54], "600 K": [-598, -402, -227, -99], "900 K": [-679, -482, -292, -132]}}, "conductivity_over_relaxation_time_1e18_per_ohm_m_s": {"300 K": [0.039, 0.39, 3.7, 31], "600 K": [0.036, 0.36, 3.5, 29], "900 K": [0.032, 0.32, 3.1, 26]}, "conductivity_over_relaxation_time_by_axis_1e18_per_ohm_m_s": {"best conducting": {"300 K": [0.045, 0.45, 4.3, 35], "600 K": [0.041, 0.41, 4.0, 32], "900 K": [0.036, 0.36, 3.5, 29]}, "second": {"300 K": [0.037, 0.37, 3.5, 30], "600 K": [0.034, 0.34, 3.3, 28], "900 K": [0.03, 0.3, 3.0, 25]}, "third": {"300 K": [0.035, 0.35, 3.4, 29], "600 K": [0.033, 0.33, 3.2, 27], "900 K": [0.03, 0.29, 2.9, 25]}}, "fermi_level_above_the_conduction_band_bottom_eV": {"300 K": [-0.07, 0.0, 0.09, 0.28], "600 K": [-0.21, -0.08, 0.05, 0.26], "900 K": [-0.38, -0.2, -0.01, 0.23]}, "conductivity_mass_in_electron_masses": {"300 K": [0.72, 0.73, 0.75, 0.9], "600 K": [0.78, 0.78, 0.81, 0.97], "900 K": [0.88, 0.88, 0.9, 1.1]}, "seebeck_mass_in_electron_masses": {"300 K": [0.76, 0.78, 0.99, 1.8], "600 K": [1.1, 1.1, 1.3, 1.8], "900 K": [1.4, 1.4, 1.5, 1.7]}, "highest_power_factor_over_relaxation_time_1e10_W_per_m_K2_s": {"300 K": 9.8, "600 K": 29, "900 K": 46}, "doping_at_that_power_factor_per_cm3": {"300 K": 6e+20, "600 K": 7e+20, "900 K": 8e+20}, "seebeck_coefficient_at_that_power_factor_microvolt_per_K": {"300 K": -71, "600 K": -116, "900 K": -148}, "with_a_coefficient_of_at_least_100_microvolt_per_K": {"highest_power_factor_over_relaxation_time_1e10_W_per_m_K2_s": {"300 K": 7.4}, "doping_at_that_power_factor_per_cm3": {"300 K": 2e+20}, "seebeck_coefficient_at_that_power_factor_microvolt_per_K": {"300 K": -101}}, "gap_of_these_bands_eV": 4.49}, "ground_state": {"method": "r²SCAN", "program": "dft", "energy_above_hull_meV_per_atom": 0, "magnetic_order": "none"}, "notes_on_the_results": {"notes": ["The bands have a gap of 4.49 eV, against a gap of 4.49 eV without spin–orbit coupling. r²SCAN puts empty f bands too low and filled ones too high, so these results would be unreliable if the narrow f bands of La lay near a band edge, which this calculation doesn't tell.", "Within 0.3 eV of their bottom, the conduction bands have minima at Γ (one valley), at Γ (one valley, 0.10 eV higher) and at the zone-boundary point k = (0.5, 0.5, −0.5) (one valley, shared by 2 bands, 0.15 eV higher). Here k is in the reciprocal axes of the conventional cell. Valleys with a barrier of under 15 meV between them count as one. Where two bands cross, the interpolation can make the crossing look like a valley.", "The sums count the calculated bands' states within 1.2 eV of the band edges, with BoltzTraP2's limit on the Fermi function's argument (fd._FD_XMAX) set to 60. For the second set, our script finds the mean squared velocity at each energy in bins of 0.005 meV, on up to eight randomly shifted k-meshes.", "BoltzTraP2 interpolated the bands from 1,247 k-points that symmetry leaves distinct, and misses further points near the edges by about 1 meV. The crystal's lattice planes lie up to 8.4 Å apart, so each k-point near a band edge was put on a line of 16 across the zone, at right angles to those planes. As a check, the sums were repeated with lines of half as many, and with a Fourier series that is smoother from one line to the next, each time with other random shifts. That changes the given tables of Seebeck coefficients and conductivities by 1% or less, with a coefficient's size taken as at least 86 μV/K and at most 500.", "The highest power factor is sought among the dopings of 10¹⁷ to 10²¹ per cm³ that give the coefficient the carriers' own sign, and leave the Fermi level within 0.5 eV of the gap. At 300 K its coefficient is under 100 μV/K in size, so the carriers' own conduction of heat would leave a poor thermoelectric.", "The remaining notes are on the crystal's structure and ground state.", "Learned potentials relaxed some other structures of this formula and put them higher, and DFT didn't calculate them, so one may still be lower."]}, "run_times": {"this_property": ["r²SCAN+SOC single point with band energies, 8 runs (20 atoms, 36 k-points): from 15 s (bands at 5 k-points) to 5.5 min (bands at 209 k-points) on 16 vCPUs, summing to 20 min.", "BoltzTraP2, band interpolation and Boltzmann transport, 3 runs (20 atoms, 20 bands): from 34 s to 39 s (both of those: 1,247 irreducible k-points) on 4 vCPUs (AMD EPYC), summing to 1.8 min.", "BoltzTraP2, band interpolation and search for valleys (20 atoms, 20 bands, 208 irreducible k-points): 2 s on 4 vCPUs (Intel Xeon).", "Together these used 5.4 vCPU-hours."]}}